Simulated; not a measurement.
{"formula": "Ga3AlN4", "space_group": "Pm", "property": "Seebeck coefficient against doping and temperature", "of": {"carriers": "holes"}, "method": {"name": "Boltzmann equation at a constant relaxation time, on r²SCAN's bands with spin–orbit coupling", "program": "The DFT code and BoltzTraP2 26.3.1"}, "notes": ["BoltzTraP2 interpolated the bands from 255 k-points that symmetry leaves distinct, and misses further points near the edges by about 1 meV.", "Each mass is that of one parabolic band with as many holes and the same conductivity or Seebeck coefficient.", "The values without an axis are for grains of all orientations side by side. In so low a symmetry the axes are the conductivity's principal ones, which are found anew at each doping and temperature.", "While one sign of carrier conducts, the coefficient depends on how the relaxation time changes with energy, and not on its length. The second set of values has scattering in proportion to the density of states, which in doped crystals missed measurements by more, nearly always falling short, and sometimes had the wrong sign.", "Doping only moves the Fermi level in the static crystal's bands, which is crude at 10²¹ per cm³. Phonon drag and polarons are left out, and whether the crystal can be so doped or so heated isn't calculated.", "The remaining notes are on the crystal's structure and ground state.", "The gap in r²SCAN is typically 20 to 30% too narrow, by our tests."], "caution": "Some of these results are doubtful; see the notes after them.", "values": {"net_doping_per_cm3": [1e+18, 1e+19, 1e+20, 1e+21], "seebeck_coefficient_microvolt_per_K": {"300 K": [596, 400, 221, 89], "600 K": [718, 520, 326, 152], "900 K": [778, 580, 383, 196]}, "seebeck_coefficient_with_scattering_by_density_of_states_microvolt_per_K": {"300 K": [497, 303, 139, 59], "600 K": [633, 436, 248, 106], "900 K": [707, 509, 315, 147]}, "seebeck_coefficient_by_axis_microvolt_per_K": {"best conducting": {"300 K": [567, 372, 199, 85], "600 K": [702, 504, 313, 149], "900 K": [770, 573, 377, 195]}, "second": {"300 K": [620, 423, 233, 89], "600 K": [723, 525, 329, 152], "900 K": [778, 580, 383, 194]}, "third": {"300 K": [625, 428, 243, 95], "600 K": [734, 536, 340, 157], "900 K": [786, 588, 390, 199]}}, "conductivity_over_relaxation_time_1e18_per_ohm_m_s": {"300 K": [0.018, 0.18, 1.7, 17], "600 K": [0.017, 0.17, 1.7, 17], "900 K": [0.017, 0.17, 1.7, 17]}, "conductivity_over_relaxation_time_by_axis_1e18_per_ohm_m_s": {"best conducting": {"300 K": [0.026, 0.26, 2.3, 18], "600 K": [0.02, 0.2, 2.0, 18], "900 K": [0.019, 0.19, 1.9, 18]}, "second": {"300 K": [0.016, 0.16, 1.6, 17], "600 K": [0.016, 0.16, 1.7, 17], "900 K": [0.017, 0.17, 1.7, 16]}, "third": {"300 K": [0.013, 0.13, 1.3, 15], "600 K": [0.014, 0.14, 1.5, 16], "900 K": [0.015, 0.15, 1.5, 16]}}, "fermi_level_below_the_valence_band_top_eV": {"300 K": [-0.11, -0.05, 0.02, 0.14], "600 K": [-0.28, -0.16, -0.04, 0.12], "900 K": [-0.48, -0.3, -0.12, 0.09]}, "conductivity_mass_in_electron_masses": {"300 K": [1.5, 1.6, 1.6, 1.7], "600 K": [1.6, 1.6, 1.7, 1.7], "900 K": [1.7, 1.7, 1.7, 1.7]}, "seebeck_mass_in_electron_masses": {"300 K": [2.2, 2.2, 2.5, 3.2], "600 K": [2.8, 2.8, 2.9, 3.1], "900 K": [3.0, 3.0, 3.0, 3.1]}, "highest_power_factor_over_relaxation_time_1e10_W_per_m_K2_s": {"300 K": 14, "600 K": 39, "900 K": 65}, "doping_at_that_power_factor_per_cm3": {"300 K": 9e+20, "600 K": 1e+21, "900 K": 1e+21}, "seebeck_coefficient_at_that_power_factor_microvolt_per_K": {"300 K": 95, "600 K": 152, "900 K": 196}, "with_a_coefficient_of_at_least_100_microvolt_per_K": {"highest_power_factor_over_relaxation_time_1e10_W_per_m_K2_s": {"300 K": 13}, "doping_at_that_power_factor_per_cm3": {"300 K": 8e+20}, "seebeck_coefficient_at_that_power_factor_microvolt_per_K": {"300 K": 101}}, "gap_of_these_bands_eV": 2.89}, "structure": {"cell": {"a": 5.139, "b": 3.163, "c": 5.477, "beta": 90.04}, "sites": [["Ga", "1a", 0, 0, 0], ["Ga", "1a", 0.4994, 0, 0.6653], ["Ga", "1b", 0.0001, 0.5, 0.4964], ["Al", "1b", 0.4987, 0.5, 0.1642], ["N", "1a", 0.3819, 0, 0.0055], ["N", "1a", 0.879, 0, 0.6653], ["N", "1b", 0.3798, 0.5, 0.4909], ["N", "1b", 0.8675, 0.5, 0.1642]], "relaxed_in": "r²SCAN", "starting_structure": "a calculated one from the Materials Project"}, "ground_state": {"method": "r²SCAN", "program": "dft", "energy_above_hull_meV_per_atom": 4, "magnetic_order": "none"}, "notes_on_the_results": {"notes": ["The bands have a gap of 2.89 eV, against a gap of 2.89 eV without spin–orbit coupling.", "Within 0.3 eV of their top, the valence bands have maxima at Γ (one valley), at Γ (one valley, 0.03 eV lower) and at Γ (one valley, 0.09 eV lower).", "The highest power factor is sought among the dopings of 10¹⁷ to 10²¹ per cm³ that give the coefficient the carriers' own sign, and leave the Fermi level within 0.5 eV of the gap. At 600 and 900 K it is still rising at one of those limits. At 300 K its coefficient is under 100 μV/K in size, so the carriers' own conduction of heat would leave a poor thermoelectric.", "The remaining notes are on the crystal's structure and ground state.", "An estimate puts this formula's other structure higher. It rests on a stored DFT result in the DFT code's r²SCAN."], "on_the_method": {"known_error": "In our only tests with gaps over 1 eV in r²SCAN, on three oxides and TiCoSb, whose gaps reach 2.2 eV, it fell short of all 14 measured coefficients, typically by a third."}}, "run_times": {"this_property": ["r²SCAN+SOC single point with band energies, 3 runs (8 atoms, 90 k-points): from 25 s (bands at 54 k-points) to 55 s (bands at 104 k-points) on 4 vCPUs (Intel Xeon), summing to 2.0 min.", "BoltzTraP2, band interpolation and Boltzmann transport (8 atoms, 14 bands, 255 irreducible k-points): 10 s on 4 vCPUs (Intel Xeon).", "BoltzTraP2, band interpolation and search for valleys (8 atoms, 14 bands, 255 irreducible k-points): 5 s on 4 vCPUs (AMD EPYC).", "Together these used 9.0 vCPU-minutes."]}}